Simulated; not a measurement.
{"formula": "HfTiSe4", "space_group": "C2/m", "property": "effective masses", "method": {"name": "r²SCAN+rVV10 without spin–orbit coupling or phonons, as the bare bands' conductivity masses, averaged over each edge's carriers at 300 K", "program": "The DFT code and BoltzTraP2 26.3.1", "known_error": "Our tests don't cover masses that fail their checks, or that are from a gap under 0.1 eV."}, "notes": ["Carrier masses, by BoltzTraP2 on the DFT code's bands in r²SCAN+rVV10 without spin–orbit coupling, whose gap is 0.05 eV. They are averaged over the carriers in all of a band edge's valleys at 300 K, with one relaxation time. The figures in these notes are only a guide, and aren't given as values."], "caution": "Some of these results are doubtful; see the notes after them.", "values": {"electron_mass_mₑ": null, "hole_mass_mₑ": null}, "structure": {"cell": {"a": 13.824, "b": 3.657, "c": 6.335, "beta": 117.37}, "sites": [["Hf", "2a", 0, 0, 0], ["Ti", "2d", 0, 0.5, 0.5], ["Se", "4i", 0.1238, 0, 0.4668], ["Se", "4i", 0.3734, 0, 0.0491]], "relaxed_in": "r²SCAN+rVV10", "starting_structure": "a calculated one from the Alexandria database"}, "ground_state": {"method": "r²SCAN+rVV10", "program": "dft", "energy_above_hull_meV_per_atom": 16, "magnetic_order": "none"}, "notes_on_the_results": {"notes": ["Electrons, whose edge lies at Γ: 0.29 mₑ along b, 0.69 at 8° from c and 1.82 at 8° from the normal to the bc plane, with a harmonic mean of 0.55. Within the layers the mass runs from 0.29 mₑ along b to 0.70 along c, with a harmonic mean of 0.41. Their density-of-states mass, with all bands and valleys, is 1.01 mₑ. At the edge's own wavevector, the next band lies 0.58 eV higher. Among the states within 0.1 eV of the edge, that vertical distance falls to about 0.15 eV.", "Holes, whose edge lies at Γ: 0.16 mₑ along c, 0.16 along b and 1.94 normal to the bc plane, with a harmonic mean of 0.23. Within the layers the harmonic mean is 0.16. Their density-of-states mass, with all bands and valleys, is 0.58 mₑ. At the edge's own wavevector, the next band lies 0.01 eV lower. Among the states within 0.1 eV of the edge, that vertical distance falls to zero.", "With a gap under 0.1 eV the masses are unsure, since a slight error in the levels could close it, or change a light mass greatly.", "The remaining notes are on the crystal's structure and ground state.", "In r²SCAN+rVV10, a gap as narrow as this crystal's is often half the real one, or less.", "Spin–orbit coupling takes the ground state's density of states at the Fermi level from 0.00 to 0.05 per eV per atom."]}, "run_times": {"this_property": ["r²SCAN+rVV10 single point with band energies, 5 runs (6 atoms, 288 k-points): from 8 s (bands at 112 k-points) to 12 s (bands at 320 k-points) on 16 vCPUs (AMD EPYC), summing to 51 s.", "BoltzTraP2, band interpolation and Boltzmann transport (6 atoms, 5 bands, 631 irreducible k-points): 7 s on 4 vCPUs (AMD EPYC).", "Together these used 14 vCPU-minutes."]}}